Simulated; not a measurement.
{"formula": "C12H12AlCl2N", "space_group": "P2_1", "property": "relaxed structure and formation energy", "method": {"name": "r²SCAN+rVV10", "program": "dft", "known_error": "On molecular and organic crystals with hydrogen in our tests, none with a Hubbard U, it put 14 formation energies 0.1 eV per atom below their measured enthalpies, and made volumes 5% too small, on average. Its competing phases and elements may have used any of our builds. Put on one zero, their energies agreed within 0.13 meV per atom in nine of ten, but about one magnetic run in fifty ended in another state."}, "notes": ["The hull is built from a list of measured and predicted phases of these elements, in the same method. Most of those were relaxed by a learned potential and then loosely by DFT, which in a few left the potential's cell as it was.", "The formation energy leaves out zero-point energy, which matters with so much hydrogen.", "The cohesive energy is relative to free atoms, and not to free molecules.", "An organic compound can lie far above the hull and still keep, since its bonds change only over high barriers.", "The groups are judged by their atoms' distances, and leave out bonds to metals.", "A label such as H1 counts that element's sites, in the structure's order.", "The formation energy is relative to N₂ molecules, H₂ molecules, fcc Al, graphite and Cl₂ molecules.", "Our list of phases has no other structure of this formula, so none was compared.", "In a crystal of molecules, the gap in r²SCAN+rVV10 was typically 35 to 45% narrower than by G₀W₀ in our tests."], "values": {"formation_energy_eV_per_atom": -0.215, "energy_above_hull_meV_per_atom": 177, "cohesive_energy_eV_per_atom": 4.92, "band_gap_eV": 3.26, "gap_is_direct": false, "least_direct_gap_eV": 3.28, "density_g_per_cm3": 1.45, "volume_Å3_per_atom": 10.93, "magnetic_order": "none", "covalent_groups_of_non_metals_per_formula_unit": {"C12H12N": 1}, "dimensions_of_bonding": 0, "is_polar": true, "nearest_neighbours_Å": {"H–C": 1.08, "C–C": 1.37, "N–C": 1.47, "Al–C": 1.94, "Al–Cl": 2.14}, "neighbours": {"N": "3 C (1 at 1.47, 1 at 1.49 and 1 at 1.50 Å) and 1 Al at 2.01 Å", "H1, H2, H3, H4, H5, H6, H7, H8, H9, H10, H11 and H12": "1 C at 1.08 to 1.09 Å", "Al": "1 C at 1.94 Å, 1 N at 2.01 Å and 2 Cl at 2.14 Å [AlCNCl₂, with angles of 90 to 120°]", "C1, C2, C5, C10, C11 and C12": "1 H at 1.08 to 1.09 Å and 2 C at 1.37 to 1.41 Å (C–C–C 119 to 121°)", "C3 and C6": "3 H at 1.09 Å and 1 N at 1.49 to 1.50 Å", "C4": "2 C at 1.37 and 1.42 Å and 1 N at 1.47 Å", "C7 and C8": "3 C at 1.41 to 1.43 Å", "C9": "2 C at 1.38 and 1.43 Å (117° apart) and 1 Al at 1.94 Å", "Cl1 and Cl2": "1 Al at 2.14 Å"}, "lowest_mixture_of_other_formulas": [{"formula": "CH4", "space_group": "I-43m", "share_of_atoms": 0.446, "formation_energy_eV_per_atom": -0.258, "structure_is_from": "the Materials Project"}, {"formula": "C", "share_of_atoms": 0.339}, {"formula": "Al(NH3)Cl3", "space_group": "Pbca", "share_of_atoms": 0.191, "formation_energy_eV_per_atom": -1.242, "structure_is_from": "the Materials Project"}, {"formula": "AlN", "space_group": "P6_3mc", "share_of_atoms": 0.024, "formation_energy_eV_per_atom": -1.678, "structure_is_from": "the Materials Project"}], "energy_above_that_mixture_meV_per_atom": 177}, "structure": {"cell": {"a": 6.241, "b": 10.619, "c": 9.571, "beta": 105.22}, "sites": [["N", "2a", 0.1131, 0.0016, 0.2646], ["H", "2a", 0.0872, 0.4933, 0.5889], ["H", "2a", 0.1371, 0.8029, 0.2415], ["H", "2a", 0.1655, 0.4278, 0.2266], ["H", "2a", 0.1126, 0.0672, 0.7112], ["H", "2a", 0.1698, 0.3948, 0.9734], ["H", "2a", 0.2044, 0.5782, 0.7507], ["H", "2a", 0.1958, 0.41, 0.7526], ["H", "2a", 0.2443, 0.861, 0.4209], ["H", "2a", 0.3965, 0.8845, 0.2901], ["H", "2a", 0.3184, 0.8369, 1.0095], ["H", "2a", 0.3579, 0.8265, 0.762], ["H", "2a", 0.4378, 0.2104, 0.7935], ["Al", "2a", 0.3028, 0.1435, 0.3689], ["C", "2a", 0.0477, 0.4786, 0.1425], ["C", "2a", 0.0516, 0.4605, 0.9974], ["C", "2a", 0.1089, 0.4954, 0.7054], ["C", "2a", 0.0962, 0.0246, 0.1103], ["C", "2a", 0.1068, 0.0562, 0.8229], ["C", "2a", 0.2307, 0.8789, 0.307], ["C", "2a", 0.2494, 0.1119, 0.0793], ["C", "2a", 0.2592, 0.124, 0.9324], ["C", "2a", 0.3863, 0.1855, 0.1926], ["C", "2a", 0.4223, 0.205, 0.9037], ["C", "2a", 0.4425, 0.7746, 0.9867], ["C", "2a", 0.4644, 0.7671, 0.8438], ["Cl", "2a", 0.0866, 0.2651, 0.4466], ["Cl", "2a", 0.4546, 0.5705, 0.4483]], "relaxed_in": "r²SCAN+rVV10", "before_relaxation": {"source": "a measured one from the Crystallography Open Database", "space_group": "P2_1", "cell": {"a": 6.534, "b": 10.801, "c": 9.631, "beta": 105.57}, "sites": [["N", "2a", 0.1151, 0, 0.2637], ["H", "2a", 0.091, 0.4921, 0.6094], ["H", "2a", 0.1215, 0.8139, 0.2511], ["H", "2a", 0.1244, 0.4402, 0.2208], ["H", "2a", 0.1276, 0.0678, 0.7302], ["H", "2a", 0.1313, 0.402, 0.9797], ["H", "2a", 0.1651, 0.5779, 0.7456], ["H", "2a", 0.1865, 0.4342, 0.7633], ["H", "2a", 0.2347, 0.8649, 0.406], ["H", "2a", 0.3506, 0.8698, 0.2835], ["H", "2a", 0.3636, 0.8327, 0.9969], ["H", "2a", 0.3896, 0.81, 0.7584], ["H", "2a", 0.4339, 0.2157, 0.8169], ["Al", "2a", 0.3029, 0.136, 0.3719], ["C", "2a", 0.0251, 0.4817, 0.1423], ["C", "2a", 0.0328, 0.4607, 0.9991], ["C", "2a", 0.101, 0.5001, 0.7107], ["C", "2a", 0.1043, 0.0234, 0.1099], ["C", "2a", 0.1193, 0.0592, 0.828], ["C", "2a", 0.2157, 0.8762, 0.304], ["C", "2a", 0.2518, 0.1098, 0.0833], ["C", "2a", 0.2606, 0.1262, 0.9382], ["C", "2a", 0.3808, 0.1806, 0.1982], ["C", "2a", 0.4173, 0.2071, 0.9127], ["C", "2a", 0.4616, 0.774, 0.9769], ["C", "2a", 0.4787, 0.7608, 0.8344], ["Cl", "2a", 0.1064, 0.2576, 0.4513], ["Cl", "2a", 0.4674, 0.5615, 0.4512]]}}, "measured": ["Measured at an unlisted temperature: a = 6.534 Å, b = 10.801 Å, c = 9.631 Å and β = 105.57° (Inorganic Chemistry, 2000; COD 4300066). The relaxed volume is 6.5% smaller. In the measured cell, the relaxed fractional coordinates put every atom but H within 0.18 Å of its measured place, and every H within 0.35 Å. A measured place of H is often rough, above all where it was found with X-rays, which hardly see H and put it too near the atom that it is bonded to."], "notes_on_the_results": {"notes": ["DFT reaches this structure both by itself and after a learned potential has taken the relaxation's first steps. No distortion of lower symmetry was looked for, except any that an order of spins or orbitals brings, so the crystal may be unstable against one.", "Its volume ends 7% smaller than in the measured structure from which it began. The calculation leaves out thermal and zero-point expansion.", "The strongest bonds, judged by their lengths, form separate AlC₁₂NH₁₂Cl₂ groups, and the shortest contact between those is H–H at 2.36 Å. Between atoms other than H it is C–Cl at 3.46 Å.", "No moments survive from a start with parallel spins.", "The band gap is indirect, from a point near k = (0.08, 0.06, −0.17) to a point near k = (0.2, 0, 0.27). The least direct gap lies at a point near k = (0.17, 0, −0.56). Here k is in the reciprocal axes of the conventional cell."]}, "run_times": {"relaxation_and_ground_state": ["The learned potential PET-MAD, first guess at the structure, which DFT may not use (56 atoms): 21 s on 4 vCPUs (Intel Xeon).", "r²SCAN+rVV10 single point, 2 runs (56 atoms, spin-polarised): 17 s (12 k-points) and 19 s (20 k-points) on 16 vCPUs (AMD EPYC).", "r²SCAN+rVV10 relaxation, 5 runs (56 atoms): from 16 s (20 k-points, 2 steps) to 54 s (12 k-points, 13 steps) on 16 vCPUs (AMD EPYC), summing to 2.4 min.", "r²SCAN+rVV10 single point with band energies, 3 runs (56 atoms, 20 k-points): from 14 s (bands at 10 k-points) to 41 s (bands at 76 k-points) on 16 vCPUs (AMD EPYC), summing to 86 s.", "Together these used 72 vCPU-minutes."]}}